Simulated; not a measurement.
{"formula": "BiMgVO5", "space_group": "P2_1/c", "property": "point defect", "of": {"defect": "N on O's site", "site": ["O", "4e", 0.2958, 0.5699, 0.8261]}, "method": {"name": "HSE06 supercell at one k-point, with the atoms held where r²SCAN left them after a search in PBEsol, and corrected for its size, with a higher spin's energy counted from its closed shell's by a second code", "program": "VASP 6.6.1, with our DFT code for the band gap and the permittivities, our DFT code for the energy of a higher spin against its closed shell, and pydefect 0.10.1 for the correction", "known_error": "Only two deep acceptors' levels were checked, which were 0.06 and 0.13 eV deeper than measured. None of those checks against measurement had a state whose energy was counted from its closed shell's by a second code, as one is here."}, "notes": ["The remaining notes are on the crystal's structure and ground state.", "With spin–orbit coupling a gap in r²SCAN is usually too narrow, so it needn't be nearer the real one than the gap without."], "caution": "Some of these results are doubtful; see the notes after them.", "values": {"host_band_gap_eV": 4.4, "stable_charges": null, "transition_levels": [{"charges": "+3/+2", "above_valence_band_eV": null, "below_conduction_band_eV": null}, {"charges": "+2/0", "above_valence_band_eV": null, "below_conduction_band_eV": null}, {"charges": "0/-1", "above_valence_band_eV": 1.69, "below_conduction_band_eV": 2.71}]}, "structure": {"cell": {"a": 5.31, "b": 11.605, "c": 7.847, "beta": 113.03}, "sites": [["Bi", "4e", 0.0656, 0.0947, 0.1796], ["Mg", "4e", 0.4491, 0.079, 0.8236], ["V", "4e", 0.1897, 0.6492, 0.9732], ["O", "4e", 0.1493, 0.1729, 0.6311], ["O", "4e", 0.2373, 0.0261, 0.9837], ["O", "4e", 0.2569, 0.5731, 0.1741], ["O", "4e", 0.2958, 0.5699, 0.8261], ["O", "4e", 0.3261, 0.7145, 0.5155]], "relaxed_in": "r²SCAN", "starting_structure": "a calculated one from the Materials Project"}, "ground_state": {"method": "r²SCAN", "program": "our DFT code", "energy_above_hull_meV_per_atom": 0, "magnetic_order": "none"}, "notes_on_the_results": {"notes": ["Charges from +3 to −1 were calculated, in a supercell of 96 atoms whose images lie 10.4 Å apart. There, at one mean-value k-point, away from Γ, VASP relaxed 19 defect structures with PBEsol, and then, with r²SCAN, the best at each charge that the defect held. A relaxation stops, often at its first step in the second functional, once it is predicted to gain under 4 meV more in the first or 8 meV in the second, and that gain is counted. One that runs out of steps may have up to 50 meV left. The size correction (after Kumagai and Oba) uses a static permittivity of 9 to 22 by axis. Of three sites it is on the one that is lowest at a charge of −1, by 0.01 and 0.39 eV in PBEsol. Its other charges were started only there, and on another site its levels may differ. Of the five sites that O has, only three were calculated.", "VASP then ran HSE06 on five of the defect's structures and on the perfect cell, with the atoms held. Those are the states that were stable in r²SCAN or might become so, and the hybrid hasn't tested any other charge. The valence-band top is the perfect cell's highest level, moved by r²SCAN's step from its k-point to the true top, and the gap of 4.4 eV is HSE06's by our DFT code. These values leave out spin–orbit coupling, which narrows the ground state's gap by 0.11 eV.", "The level (0/−1) lies 1.69 eV above the valence-band top and 2.71 eV below the conduction-band bottom.", "At a charge of −1, it has 1 V at 1.72 Å and 1 Mg at 2.14 Å, where O had 1 V at 1.73 Å and 1 Mg at 2.11 Å. At a charge of 0, with one unpaired electron and 69% of the atoms' spin on one N, it has 1 V at 1.82 Å and 1 Mg at 2.16 Å, where O had 1 V at 1.73 Å and 1 Mg at 2.11 Å. At a charge of +2, with one unpaired electron and 78% of the atoms' spin on one N and one O, it has 1 O at 1.32 Å, 1 V at 1.90 Å and 1 Mg at 2.27 Å, where O had 1 V at 1.73 Å and 1 Mg at 2.11 Å, and lies 0.3 Å off the site, and one O atom has moved 1.4 Å towards the defect's site. At a charge of +3, with two unpaired electrons and 76% of the atoms' spin on one N and one O, it has 1 O at 1.23 Å and 1 V at 1.93 Å, where O had 1 V at 1.73 Å and 1 Mg at 2.11 Å (of which 1 Mg is now 2.62 Å away), and lies 0.8 Å off the site, and 2 O atoms have moved 1.1 to 1.3 Å off their sites.", "Where a closed shell's last filled and first empty orbitals lay close in energy and were at least partly localised, our DFT code relaxed it in r²SCAN both without spin and as a triplet. For the charge of +3, where they lay 0.47 eV apart, the triplet was then relaxed in VASP too, and there it lies 0.10 eV lower than the closed shell, and so takes its place. So the spin at +3 is unsure in r²SCAN. Our DFT code then ran HSE06 on both spins, each held at its own structure in r²SCAN. The higher spin's energy is VASP's for the closed shell plus our DFT code's difference, and its atoms' spins are our DFT code's, by Hirshfeld's partition. In HSE06 the triplet at +3 is 0.36 eV lower than the closed shell, and takes its place. No state with opposed spins and no net moment was sought.", "At a charge of +3, HSE06 leaves a force of 1.3 eV/Å, net of any in the perfect cell, on an atom, so that state might gain up to some tenths of an eV by relaxing.", "Each charge's spin was chosen at a k-point that splits degenerate levels, and in PBEsol unless another came close there or a triplet was run as above, so a higher one may be the true one. Only the nearest neighbours are listed, so longer bonds may be left out.", "In the study in r²SCAN, the last hole at a charge of +3 is bound hardly more deeply, if at all, than one that traps itself in the perfect crystal, which gains 0.47 eV with its self-interaction avoided. So it may belong or pass to the host, and that charge may not be stable. In such a compound of Bi and V, HSE06's gap may be too wide as well as too narrow, and the levels' depths err with it.", "With two or more holes, this defect may have a lower structure than the search found, since the atoms around it can then bond or move in more ways than were tried. So the values that this is likeliest to change aren't given, and the others are for the structures that were found.", "The remaining notes are on the crystal's structure and ground state.", "Learned potentials relaxed some other structures of this formula and put them higher, and DFT didn't calculate them, so one may still be lower.", "The ground state's band edges weren't searched for again with spin–orbit coupling, so its gap with that may be too wide.", "Without spin–orbit coupling, a wide gap in r²SCAN of an oxide of Bi is typically within about 10% of the measured edge of absorption."]}, "run_times": {"this_property": ["Our DFT code, r²SCAN single point (32 atoms, 24 k-points): 20 s on 4 vCPUs (AMD EPYC).", "Our DFT code, HSE06 single point with band energies (32 atoms, 12 k-points, bands at 5 k-points): 3.6 min on 16 vCPUs (AMD EPYC).", "Our DFT code, r²SCAN single point with band energies (32 atoms, 48 k-points, bands at 4 k-points): 12 s on 16 vCPUs (AMD EPYC).", "Our DFT code, r²SCAN DFPT Γ-point phonons, permittivity and Born charges with their ground state (32 atoms, 24 k-points, further k-points of its own for the field's response): 99 s on 16 vCPUs (AMD EPYC).", "pydefect, finite-size charge corrections, 28 runs: 2 to 4 s each on 4 vCPUs, summing to 72 s.", "Our DFT code, r²SCAN relaxation of a supercell's atoms, to compare its spins, 2 runs (96 atoms, 1 k-point): 5.1 min (4 steps) and 47 min (spin-polarised, 17 steps) on 4 vCPUs (Intel Xeon).", "Our DFT code, HSE06 single point of a supercell, to compare its spins, 2 runs (96 atoms, 1 k-point): 5.2 min and 7.4 min (spin-polarised) on 4 vCPUs (Intel Xeon).", "Its runs, timed or not, include those on the perfect crystal, and the semilocal search for the defect's structures."]}}